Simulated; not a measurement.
{"material": "amorphous Al₀.₈Sc₀.₂O₁.₅ on GaN", "family": "amorphous insulators on GaN and silicon carbide", "design": {"channel": "GaN", "host": "Al", "guest": "Sc", "share": 0.2, "nitrogen": 0}, "what": "one periodic stack of amorphous Al₀.₈Sc₀.₂O₁.₅ and GaN(0001), with two interfaces", "formula": "Al40Ga120Sc10H18N120O84", "method": "Quenched from the melt with the learned potential PET-MAD, and partly relaxed in r²SCAN with the channel's inner planes held. The barriers use this stack's line-up, HSE06 edges for the channel, and dielectric-dependent PBE0 edges for the vibrating glass. The channel is two mirrored halves, whose backs are capped with hydrogen and face each other across a gap.", "check_against_measurements": {"summary": "Barriers for holes were compared with 18 photoemission values from three groups, mostly of simple oxides on GaN. A change of insulator within one group's values was 0.63 eV off, against 1.03 eV for predicting no change, but among the metal oxides alone it was hardly better than predicting no change. Barriers for electrons failed the same check (1.6 eV off, no better than no change), and oxynitrides, the interface's own dipole and the other properties are unchecked.", "properties": {"barrier for holes": {"bar": "missed, with an error in a change of 0.63 eV, where 0.5 was allowed and predicting no change gives 1.03", "least_change_taken_as_resolved": "0.65 eV"}}, "failed": {"barrier for electrons": "an error in a change of 1.63 eV, against a bar of 0.50 and 1.60 for predicting no change"}}, "known_limit": "Against 12 measured cases on GaN and SiC, ten of this method's conduction edges were within about 0.8 eV, as often high as low. MgO's was about 3 eV too low, and that of an oxide of Al and Ti 1.5 eV too high. So a change in the barrier for electrons between insulators was no better than predicting none.", "caveats": ["By our own rule, a cell is partly crystallised if its cations' strongest Bragg peak is over half a perfect crystal's. Glassy ones have 0.15 to 0.4 of it, and some lie between.", "The hybrid's gaps of these glasses can miss those of real films by about 2 eV either way. Silica's is 9.9 eV against a measured 8.9 (Afanas'ev and Stesmans, 2000), and MgO's barriers on GaN are 2.3 eV for holes and 0.1 for electrons, against a measured 1.2 and 2.8 (Supardan and colleagues, 2019)."], "against_photoemission": "This very pair wasn't compared. In the check's Al₂O₃ on GaN, the insulator's conduction edge over the channel's valence edge is 0.13 eV above the median of 3 series of measurements (whose values span 0.8 eV), and the barrier for holes is within 0.1 eV of the median of 2 series of measurements (whose values span 0.8 eV). This design may miss by another amount.", "quench_ps": 13.8, "partly_crystallised": false, "strongest_bragg_peak_of_the_cations": 0.209, "barriers_ev": {"electrons": 2.655, "holes": 1.172}, "r2scan_gap_at_one_k_point_ev": 2.128, "largest_force_left_ev_angstrom": 0.062, "structure_from_learned_potential": {"lattice_angstrom": [[9.567, 5.524, 0.0], [-9.567, 5.524, 0.0], [0.0, 0.0, 45.572]], "sites_fractional": [["Ga", 0.9969, 0.5038, 0.6185], ["Ga", 0.1635, 0.8375, 0.6167], ["Ga", 0.9985, 0.0028, 0.6164], ["Ga", 0.1724, 0.3344, 0.6137], ["Ga", 0.3289, 0.6646, 0.6158], ["Ga", 0.3316, 0.1651, 0.6151], ["Ga", 0.4982, 0.4998, 0.6151], ["Ga", 0.6655, 0.8306, 0.6131], ["Ga", 0.5037, 0.0015, 0.6132], ["Ga", 0.6645, 0.3266, 0.6166], ["Ga", 0.8293, 0.6669, 0.6141], ["Ga", 0.8368, 0.1664, 0.6165], ["N", 0.1642, 0.6691, 0.6033], ["N", 0.3329, 0.9986, 0.6018], ["N", 0.1666, 0.164, 0.6002], ["N", 0.335, 0.5044, 0.6008], ["N", 0.4959, 0.8284, 0.6009], ["N", 0.4991, 0.3316, 0.6023], ["N", 0.6645, 0.6639, 0.6002], ["N", 0.832, 0.9985, 0.6014], ["N", 0.672, 0.1671, 0.6005], ["N", 0.8289, 0.4975, 0.6026], ["N", 0.9966, 0.8343, 0.6015], ["N", 0.0029, 0.3391, 0.6032], ["Ga", 0.1661, 0.6669, 0.5595], ["Ga", 0.3327, 0.9995, 0.5587], ["Ga", 0.1666, 0.1658, 0.5582], ["Ga", 0.3339, 0.5011, 0.5583], ["Ga", 0.499, 0.8321, 0.5582], ["Ga", 0.5001, 0.3329, 0.559], ["Ga", 0.6665, 0.666, 0.5579], ["Ga", 0.8339, 0.0004, 0.5586], ["Ga", 0.6681, 0.1672, 0.5583], ["Ga", 0.8328, 0.4991, 0.5592], ["Ga", 0.9997, 0.834, 0.5588], ["Ga", 0.0001, 0.3345, 0.5595], ["N", 0.0, 0.5, 0.5446], ["N", 0.1667, 0.8333, 0.5446], ["N", 0.0, 0.0, 0.5446], ["N", 0.1667, 0.3333, 0.5446], ["N", 0.3333, 0.6667, 0.5446], ["N", 0.3333, 0.1667, 0.5446], ["N", 0.5, 0.5, 0.5446], ["N", 0.6667, 0.8333, 0.5446], ["N", 0.5, 0.0, 0.5446], ["N", 0.6667, 0.3333, 0.5446], ["N", 0.8333, 0.6667, 0.5446], ["N", 0.8333, 0.1667, 0.5446], ["Ga", 0.0, 0.5, 0.5017], ["Ga", 0.1667, 0.8333, 0.5017], ["Ga", 0.0, 0.0, 0.5017], ["Ga", 0.1667, 0.3333, 0.5017], ["Ga", 0.3333, 0.6667, 0.5017], ["Ga", 0.3333, 0.1667, 0.5017], ["Ga", 0.5, 0.5, 0.5017], ["Ga", 0.6667, 0.8333, 0.5017], ["Ga", 0.5, 0.0, 0.5017], ["Ga", 0.6667, 0.3333, 0.5017], ["Ga", 0.8333, 0.6667, 0.5017], ["Ga", 0.8333, 0.1667, 0.5017], ["N", 0.1667, 0.6667, 0.4876], ["N", 0.3333, 1.0, 0.4876], ["N", 0.1667, 0.1667, 0.4876], ["N", 0.3333, 0.5, 0.4876], ["N", 0.5, 0.8333, 0.4876], ["N", 0.5, 0.3333, 0.4876], ["N", 0.6667, 0.6667, 0.4876], ["N", 0.8333, 1.0, 0.4876], ["N", 0.6667, 0.1667, 0.4876], ["N", 0.8333, 0.5, 0.4876], ["N", 0.0, 0.8333, 0.4876], ["N", 1.0, 0.3333, 0.4876], ["Ga", 0.1667, 0.6667, 0.4447], ["Ga", 0.3333, 1.0, 0.4447], ["Ga", 0.1667, 0.1667, 0.4447], ["Ga", 0.3333, 0.5, 0.4447], ["Ga", 0.5, 0.8333, 0.4447], ["Ga", 0.5, 0.3333, 0.4447], ["Ga", 0.6667, 0.6667, 0.4447], ["Ga", 0.8333, 1.0, 0.4447], ["Ga", 0.6667, 0.1667, 0.4447], ["Ga", 0.8333, 0.5, 0.4447], ["Ga", 0.0, 0.8333, 0.4447], ["Ga", 1.0, 0.3333, 0.4447], ["N", 0.0, 0.5, 0.4307], ["N", 0.1667, 0.8333, 0.4307], ["N", 0.0, 0.0, 0.4307], ["N", 0.1667, 0.3333, 0.4307], ["N", 0.3333, 0.6667, 0.4307], ["N", 0.3333, 0.1667, 0.4307], ["N", 0.5, 0.5, 0.4307], ["N", 0.6667, 0.8333, 0.4307], ["N", 0.5, 0.0, 0.4307], ["N", 0.6667, 0.3333, 0.4307], ["N", 0.8333, 0.6667, 0.4307], ["N", 0.8333, 0.1667, 0.4307], ["Ga", 0.0, 0.5, 0.3877], ["Ga", 0.1667, 0.8333, 0.3877], ["Ga", 0.0, 0.0, 0.3877], ["Ga", 0.1667, 0.3333, 0.3877], ["Ga", 0.3333, 0.6667, 0.3877], ["Ga", 0.3333, 0.1667, 0.3877], ["Ga", 0.5, 0.5, 0.3877], ["Ga", 0.6667, 0.8333, 0.3877], ["Ga", 0.5, 0.0, 0.3877], ["Ga", 0.6667, 0.3333, 0.3877], ["Ga", 0.8333, 0.6667, 0.3877], ["Ga", 0.8333, 0.1667, 0.3877], ["N", 0.1667, 0.6667, 0.3737], ["N", 0.3333, 1.0, 0.3737], ["N", 0.1667, 0.1667, 0.3737], ["N", 0.3333, 0.5, 0.3737], ["N", 0.5, 0.8333, 0.3737], ["N", 0.5, 0.3333, 0.3737], ["N", 0.6667, 0.6667, 0.3737], ["N", 0.8333, 1.0, 0.3737], ["N", 0.6667, 0.1667, 0.3737], ["N", 0.8333, 0.5, 0.3737], ["N", 0.0, 0.8333, 0.3737], ["N", 1.0, 0.3333, 0.3737], ["H", 0.3333, 1.0, 0.3513], ["H", 0.1667, 0.1667, 0.3513], ["H", 0.3333, 0.5, 0.3513], ["H", 0.5, 0.8333, 0.3513], ["H", 0.6667, 0.6667, 0.3513], ["H", 0.6667, 0.1667, 0.3513], ["H", 0.8333, 0.5, 0.3513], ["H", 0.0, 0.8333, 0.3513], ["H", 1.0, 0.3333, 0.3513], ["Ga", 0.9993, 0.5024, 0.0007], ["Ga", 0.1659, 0.8337, 0.0004], ["Ga", 0.0018, 0.0017, 0.0019], ["Ga", 0.1695, 0.3356, 0.0025], ["Ga", 0.3364, 0.6653, 0.0011], ["Ga", 0.3376, 0.1691, 0.002], ["Ga", 0.504, 0.5008, 0.9994], ["Ga", 0.6706, 0.8364, 0.9999], ["Ga", 0.4981, 0.9928, 0.0029], ["Ga", 0.6723, 0.3372, 0.9984], ["Ga", 0.836, 0.67, 0.9999], ["Ga", 0.8426, 0.1715, 0.9958], ["N", 0.1702, 0.6693, 0.0134], ["N", 0.3326, 0.9995, 0.0151], ["N", 0.1701, 0.1677, 0.0147], ["N", 0.3375, 0.4999, 0.0148], ["N", 0.5014, 0.8297, 0.016], ["N", 0.5052, 0.3353, 0.0139], ["N", 0.6683, 0.6678, 0.0136], ["N", 0.8368, 0.0058, 0.0136], ["N", 0.6707, 0.1663, 0.011], ["N", 0.8312, 0.5023, 0.0147], ["N", 0.0017, 0.8346, 0.0146], ["N", 0.0017, 0.3356, 0.0142], ["Ga", 0.1673, 0.6671, 0.0568], ["Ga", 0.3328, 0.9995, 0.0576], ["Ga", 0.1671, 0.1666, 0.0576], ["Ga", 0.3345, 0.5002, 0.0574], ["Ga", 0.5004, 0.8323, 0.0578], ["Ga", 0.5015, 0.3344, 0.0569], ["Ga", 0.6668, 0.6668, 0.0566], ["Ga", 0.8332, 0.0013, 0.0566], ["Ga", 0.6686, 0.1675, 0.0559], ["Ga", 0.8325, 0.5004, 0.0571], ["Ga", 1.0, 0.833, 0.0573], ["Ga", 0.9993, 0.333, 0.0569], ["N", 0.0, 0.5, 0.071], ["N", 0.1667, 0.8333, 0.071], ["N", 0.0, 0.0, 0.071], ["N", 0.1667, 0.3333, 0.071], ["N", 0.3333, 0.6667, 0.071], ["N", 0.3333, 0.1667, 0.071], ["N", 0.5, 0.5, 0.071], ["N", 0.6667, 0.8333, 0.071], ["N", 0.5, 0.0, 0.071], ["N", 0.6667, 0.3333, 0.071], ["N", 0.8333, 0.6667, 0.071], ["N", 0.8333, 0.1667, 0.071], ["Ga", 0.0, 0.5, 0.114], ["Ga", 0.1667, 0.8333, 0.114], ["Ga", 0.0, 0.0, 0.114], ["Ga", 0.1667, 0.3333, 0.114], ["Ga", 0.3333, 0.6667, 0.114], ["Ga", 0.3333, 0.1667, 0.114], ["Ga", 0.5, 0.5, 0.114], ["Ga", 0.6667, 0.8333, 0.114], ["Ga", 0.5, 0.0, 0.114], ["Ga", 0.6667, 0.3333, 0.114], ["Ga", 0.8333, 0.6667, 0.114], ["Ga", 0.8333, 0.1667, 0.114], ["N", 0.1667, 0.6667, 0.128], ["N", 0.3333, 1.0, 0.128], ["N", 0.1667, 0.1667, 0.128], ["N", 0.3333, 0.5, 0.128], ["N", 0.5, 0.8333, 0.128], ["N", 0.5, 0.3333, 0.128], ["N", 0.6667, 0.6667, 0.128], ["N", 0.8333, 1.0, 0.128], ["N", 0.6667, 0.1667, 0.128], ["N", 0.8333, 0.5, 0.128], ["N", 0.0, 0.8333, 0.128], ["N", 1.0, 0.3333, 0.128], ["Ga", 0.1667, 0.6667, 0.171], ["Ga", 0.3333, 1.0, 0.171], ["Ga", 0.1667, 0.1667, 0.171], ["Ga", 0.3333, 0.5, 0.171], ["Ga", 0.5, 0.8333, 0.171], ["Ga", 0.5, 0.3333, 0.171], ["Ga", 0.6667, 0.6667, 0.171], ["Ga", 0.8333, 1.0, 0.171], ["Ga", 0.6667, 0.1667, 0.171], ["Ga", 0.8333, 0.5, 0.171], ["Ga", 0.0, 0.8333, 0.171], ["Ga", 1.0, 0.3333, 0.171], ["N", 0.0, 0.5, 0.185], ["N", 0.1667, 0.8333, 0.185], ["N", 0.0, 0.0, 0.185], ["N", 0.1667, 0.3333, 0.185], ["N", 0.3333, 0.6667, 0.185], ["N", 0.3333, 0.1667, 0.185], ["N", 0.5, 0.5, 0.185], ["N", 0.6667, 0.8333, 0.185], ["N", 0.5, 0.0, 0.185], ["N", 0.6667, 0.3333, 0.185], ["N", 0.8333, 0.6667, 0.185], ["N", 0.8333, 0.1667, 0.185], ["Ga", 0.0, 0.5, 0.228], ["Ga", 0.1667, 0.8333, 0.228], ["Ga", 0.0, 0.0, 0.228], ["Ga", 0.1667, 0.3333, 0.228], ["Ga", 0.3333, 0.6667, 0.228], ["Ga", 0.3333, 0.1667, 0.228], ["Ga", 0.5, 0.5, 0.228], ["Ga", 0.6667, 0.8333, 0.228], ["Ga", 0.5, 0.0, 0.228], ["Ga", 0.6667, 0.3333, 0.228], ["Ga", 0.8333, 0.6667, 0.228], ["Ga", 0.8333, 0.1667, 0.228], ["N", 0.1667, 0.6667, 0.242], ["N", 0.3333, 1.0, 0.242], ["N", 0.1667, 0.1667, 0.242], ["N", 0.3333, 0.5, 0.242], ["N", 0.5, 0.8333, 0.242], ["N", 0.5, 0.3333, 0.242], ["N", 0.6667, 0.6667, 0.242], ["N", 0.8333, 1.0, 0.242], ["N", 0.6667, 0.1667, 0.242], ["N", 0.8333, 0.5, 0.242], ["N", 0.0, 0.8333, 0.242], ["N", 1.0, 0.3333, 0.242], ["H", 0.3333, 1.0, 0.2644], ["H", 0.1667, 0.1667, 0.2644], ["H", 0.3333, 0.5, 0.2644], ["H", 0.5, 0.8333, 0.2644], ["H", 0.6667, 0.6667, 0.2644], ["H", 0.6667, 0.1667, 0.2644], ["H", 0.8333, 0.5, 0.2644], ["H", 0.0, 0.8333, 0.2644], ["H", 1.0, 0.3333, 0.2644], ["Sc", 0.0737, 0.7015, 0.8907], ["Al", 0.1612, 0.0288, 0.6744], ["O", 0.4346, 0.9259, 0.7485], ["Sc", 0.6937, 0.1303, 0.6823], ["O", 0.6631, 0.6535, 0.7106], ["O", 0.9446, 0.6303, 0.7071], ["Al", 0.5325, 0.3589, 0.7737], ["Al", 0.7329, 0.036, 0.7801], ["O", 0.0632, 0.3344, 0.8712], ["O", 0.8476, 0.7099, 0.9596], ["O", 0.6658, 0.6617, 0.7758], ["O", 0.1739, 0.6209, 0.7837], ["O", 0.069, 0.395, 0.6787], ["Sc", 0.0333, 0.7847, 0.7422], ["Al", 0.1174, 0.2048, 0.8742], ["O", 0.9689, 0.5124, 0.9628], ["Al", 0.3493, 0.4999, 0.7413], ["Sc", 0.4659, 0.473, 0.8799], ["O", 0.9356, 0.4528, 0.834], ["O", 0.7953, 0.3186, 0.8887], ["O", 0.4556, 0.4316, 0.7492], ["Al", 0.9036, 0.3192, 0.8584], ["Al", 0.8722, 0.2319, 0.737], ["O", 0.1827, 0.1917, 0.6965], ["O", 0.366, 0.1532, 0.9618], ["O", 0.5227, 0.1267, 0.7046], ["O", 0.5979, 0.0407, 0.8016], ["O", 0.5459, 0.1336, 0.8647], ["O", 0.5475, 0.3558, 0.9084], ["O", 0.6725, 0.887, 0.7547], ["O", 0.11, 0.9438, 0.7086], ["O", 0.0254, 0.0578, 0.8516], ["O", 0.5085, 0.5095, 0.6554], ["O", 0.126, 0.8553, 0.6565], ["Al", 0.4542, 0.9713, 0.8889], ["O", 0.8017, 0.1393, 0.8469], ["Al", 0.2302, 0.5432, 0.6864], ["O", 0.3994, 0.6741, 0.7465], ["O", 0.4832, 0.3494, 0.6955], ["O", 0.6748, 0.4159, 0.7429], ["Al", 0.1133, 0.5165, 0.753], ["O", 0.5779, 0.8985, 0.6999], ["Al", 0.5842, 0.4737, 0.7218], ["O", 0.8581, 0.1585, 0.6563], ["Sc", 0.2041, 0.9337, 0.8444], ["O", 0.6544, 0.8565, 0.9613], ["O", 0.9144, 0.8786, 0.7418], ["Sc", 0.8997, 0.3899, 0.931], ["Al", 0.3348, 0.3521, 0.6797], ["O", 0.0747, 0.5322, 0.9098], ["O", 0.2131, 0.3265, 0.6517], ["O", 0.2703, 0.0985, 0.8149], ["O", 0.0237, 0.0422, 0.656], ["O", 0.901, 0.2102, 0.9555], ["Al", 0.5113, 0.245, 0.938], ["O", 0.6965, 0.1341, 0.749], ["O", 0.5042, 0.8509, 0.9102], ["Al", 0.0317, 0.2104, 0.6759], ["Al", 0.5862, 0.7842, 0.8845], ["Al", 0.9968, 0.8594, 0.9435], ["O", 0.2689, 0.8949, 0.8835], ["O", 0.1753, 0.396, 0.7539], ["Al", 0.7359, 0.7721, 0.746], ["O", 0.4921, 0.485, 0.9582], ["O", 0.635, 0.6546, 0.9021], ["Al", 0.3363, 0.4829, 0.946], ["Al", 0.0962, 0.2404, 0.7767], ["O", 0.4577, 0.0782, 0.9204], ["Al", 0.4954, 0.2177, 0.6774], ["Al", 0.5273, 0.1066, 0.7427], ["Al", 0.3804, 0.7304, 0.8426], ["O", 0.2991, 0.2935, 0.8624], ["O", 0.9851, 0.5565, 0.6573], ["Al", 0.6569, 0.6603, 0.6705], ["O", 0.3124, 0.4789, 0.908], ["Al", 0.9768, 0.7046, 0.6719], ["O", 0.644, 0.2741, 0.6556], ["Al", 0.6394, 0.4923, 0.8222], ["Al", 0.3304, 0.9861, 0.9481], ["Al", 0.1845, 0.4995, 0.8872], ["Al", 0.8523, 0.0059, 0.8438], ["Al", 0.049, 0.056, 0.7257], ["O", 0.6338, 0.7925, 0.6535], ["O", 0.439, 0.1762, 0.7641], ["O", 0.7036, 0.6674, 0.8328], ["O", 0.9147, 0.1634, 0.7712], ["Sc", 0.7001, 0.5593, 0.9314], ["O", 0.1566, 0.8676, 0.9582], ["O", 0.1666, 0.2889, 0.8104], ["O", 0.0914, 0.1667, 0.9107], ["O", 0.2187, 0.6328, 0.8621], ["Sc", 0.3489, 0.8055, 0.7838], ["O", 0.947, 0.1415, 0.7137], ["Al", 0.5038, 0.8297, 0.6666], ["O", 0.5173, 0.8976, 0.8587], ["O", 0.6137, 0.4263, 0.8573], ["Sc", 0.829, 0.7335, 0.8744], ["O", 0.4632, 0.3896, 0.8077], ["O", 0.0174, 0.7514, 0.8501], ["O", 0.8313, 0.3064, 0.7045], ["O", 0.3353, 0.6786, 0.6595], ["O", 0.4285, 0.9196, 0.9651], ["O", 0.9424, 0.639, 0.7763], ["O", 0.1868, 0.3334, 0.9616], ["O", 0.1425, 0.579, 0.7158], ["Al", 0.5199, 0.8422, 0.7347], ["Sc", 0.0492, 0.6308, 0.8157], ["Al", 0.9678, 0.4746, 0.694], ["O", 0.3603, 0.6467, 0.9601], ["Al", 0.6172, 0.0603, 0.8387], ["O", 0.4599, 0.6403, 0.8629], ["O", 0.1948, 0.8918, 0.7697], ["O", 0.3344, 0.1447, 0.657], ["O", 0.8191, 0.6857, 0.6559], ["O", 0.6927, 0.4108, 0.7961], ["Al", 0.6405, 0.7473, 0.8061], ["Al", 0.0402, 0.1767, 0.9447], ["Al", 0.4951, 0.8181, 0.9479], ["O", 0.7672, 0.9321, 0.8097], ["O", 0.1495, 0.1273, 0.7594], ["O", 0.7603, 0.8798, 0.8716], ["O", 0.0092, 0.0131, 0.9608], ["O", 0.0017, 0.8386, 0.9059], ["O", 0.6717, 0.3457, 0.9568], ["O", 0.9305, 0.4042, 0.7553], ["Al", 0.2594, 0.0678, 0.7761], ["O", 0.5291, 0.9862, 0.6521], ["O", 0.8394, 0.5812, 0.9018], ["Al", 0.2995, 0.2698, 0.8238], ["Al", 0.6356, 0.3107, 0.8792], ["Al", 0.8179, 0.4679, 0.7671], ["O", 0.4688, 0.7358, 0.8088], ["O", 0.3409, 0.4898, 0.702], ["O", 0.2796, 0.8231, 0.8242]]}, "structure_after_r2scan": {"lattice_angstrom": [[9.567, 5.524, 0.0], [-9.567, 5.524, 0.0], [0.0, 0.0, 45.572]], "sites_fractional": [["Ga", 0.9962, 0.5039, 0.6188], ["Ga", 0.1628, 0.8373, 0.6169], ["Ga", 0.998, 0.0025, 0.6164], ["Ga", 0.1717, 0.334, 0.6139], ["Ga", 0.3285, 0.6645, 0.616], ["Ga", 0.3307, 0.1647, 0.6153], ["Ga", 0.4979, 0.4998, 0.6153], ["Ga", 0.665, 0.8304, 0.6133], ["Ga", 0.5034, 0.0017, 0.6134], ["Ga", 0.6637, 0.3265, 0.6168], ["Ga", 0.829, 0.6669, 0.6145], ["Ga", 0.8359, 0.1662, 0.6166], ["N", 0.1639, 0.6691, 0.6034], ["N", 0.3324, 0.9985, 0.6019], ["N", 0.1663, 0.164, 0.6002], ["N", 0.3346, 0.5044, 0.601], ["N", 0.4956, 0.8285, 0.601], ["N", 0.4983, 0.3314, 0.6023], ["N", 0.6644, 0.6641, 0.6003], ["N", 0.8315, 0.9985, 0.6014], ["N", 0.6715, 0.1671, 0.6006], ["N", 0.8285, 0.4976, 0.6027], ["N", 0.9962, 0.8341, 0.6015], ["N", 0.0025, 0.3391, 0.6033], ["Ga", 0.166, 0.667, 0.5596], ["Ga", 0.3327, 0.9996, 0.5589], ["Ga", 0.1666, 0.1658, 0.5583], ["Ga", 0.3339, 0.5011, 0.5585], ["Ga", 0.499, 0.8321, 0.5584], ["Ga", 0.5, 0.333, 0.5592], ["Ga", 0.6665, 0.6661, 0.5581], ["Ga", 0.8338, 0.0004, 0.5588], ["Ga", 0.6681, 0.1673, 0.5585], ["Ga", 0.8326, 0.4992, 0.5594], ["Ga", 0.9996, 0.834, 0.5589], ["Ga", 0.0, 0.3346, 0.5597], ["N", 0.0, 0.5, 0.5446], ["N", 0.1667, 0.8333, 0.5446], ["N", 0.0, 0.0, 0.5446], ["N", 0.1667, 0.3333, 0.5446], ["N", 0.3333, 0.6667, 0.5446], ["N", 0.3333, 0.1667, 0.5446], ["N", 0.5, 0.5, 0.5446], ["N", 0.6667, 0.8333, 0.5446], ["N", 0.5, 0.0, 0.5446], ["N", 0.6667, 0.3333, 0.5446], ["N", 0.8333, 0.6667, 0.5446], ["N", 0.8333, 0.1667, 0.5446], ["Ga", 0.0, 0.5, 0.5017], ["Ga", 0.1667, 0.8333, 0.5017], ["Ga", 0.0, 0.0, 0.5017], ["Ga", 0.1667, 0.3333, 0.5017], ["Ga", 0.3333, 0.6667, 0.5017], ["Ga", 0.3333, 0.1667, 0.5017], ["Ga", 0.5, 0.5, 0.5017], ["Ga", 0.6667, 0.8333, 0.5017], ["Ga", 0.5, 0.0, 0.5017], ["Ga", 0.6667, 0.3333, 0.5017], ["Ga", 0.8333, 0.6667, 0.5017], ["Ga", 0.8333, 0.1667, 0.5017], ["N", 0.1667, 0.6667, 0.4876], ["N", 0.3333, 1.0, 0.4876], ["N", 0.1667, 0.1667, 0.4876], ["N", 0.3333, 0.5, 0.4876], ["N", 0.5, 0.8333, 0.4876], ["N", 0.5, 0.3333, 0.4876], ["N", 0.6667, 0.6667, 0.4876], ["N", 0.8333, 1.0, 0.4876], ["N", 0.6667, 0.1667, 0.4876], ["N", 0.8333, 0.5, 0.4876], ["N", 0.0, 0.8333, 0.4876], ["N", 1.0, 0.3333, 0.4876], ["Ga", 0.1667, 0.6667, 0.4447], ["Ga", 0.3333, 1.0, 0.4447], ["Ga", 0.1667, 0.1667, 0.4447], ["Ga", 0.3333, 0.5, 0.4447], ["Ga", 0.5, 0.8333, 0.4447], ["Ga", 0.5, 0.3333, 0.4447], ["Ga", 0.6667, 0.6667, 0.4447], ["Ga", 0.8333, 1.0, 0.4447], ["Ga", 0.6667, 0.1667, 0.4447], ["Ga", 0.8333, 0.5, 0.4447], ["Ga", 0.0, 0.8333, 0.4447], ["Ga", 1.0, 0.3333, 0.4447], ["N", 0.0, 0.5, 0.4307], ["N", 0.1667, 0.8333, 0.4307], ["N", 0.0, 0.0, 0.4307], ["N", 0.1667, 0.3333, 0.4307], ["N", 0.3333, 0.6667, 0.4307], ["N", 0.3333, 0.1667, 0.4307], ["N", 0.5, 0.5, 0.4307], ["N", 0.6667, 0.8333, 0.4307], ["N", 0.5, 0.0, 0.4307], ["N", 0.6667, 0.3333, 0.4307], ["N", 0.8333, 0.6667, 0.4307], ["N", 0.8333, 0.1667, 0.4307], ["Ga", 0.0, 0.5, 0.3877], ["Ga", 0.1667, 0.8333, 0.3877], ["Ga", 0.0, 0.0, 0.3877], ["Ga", 0.1667, 0.3333, 0.3877], ["Ga", 0.3333, 0.6667, 0.3877], ["Ga", 0.3333, 0.1667, 0.3877], ["Ga", 0.5, 0.5, 0.3877], ["Ga", 0.6667, 0.8333, 0.3877], ["Ga", 0.5, 0.0, 0.3877], ["Ga", 0.6667, 0.3333, 0.3877], ["Ga", 0.8333, 0.6667, 0.3877], ["Ga", 0.8333, 0.1667, 0.3877], ["N", 0.1667, 0.6667, 0.3737], ["N", 0.3333, 1.0, 0.3737], ["N", 0.1667, 0.1667, 0.3737], ["N", 0.3333, 0.5, 0.3737], ["N", 0.5, 0.8333, 0.3737], ["N", 0.5, 0.3333, 0.3737], ["N", 0.6667, 0.6667, 0.3737], ["N", 0.8333, 1.0, 0.3737], ["N", 0.6667, 0.1667, 0.3737], ["N", 0.8333, 0.5, 0.3737], ["N", 0.0, 0.8333, 0.3737], ["N", 1.0, 0.3333, 0.3737], ["H", 0.3333, 1.0, 0.3513], ["H", 0.1667, 0.1667, 0.3513], ["H", 0.3333, 0.5, 0.3513], ["H", 0.5, 0.8333, 0.3513], ["H", 0.6667, 0.6667, 0.3513], ["H", 0.6667, 0.1667, 0.3513], ["H", 0.8333, 0.5, 0.3513], ["H", 0.0, 0.8333, 0.3513], ["H", 1.0, 0.3333, 0.3513], ["Ga", 0.9986, 0.5019, 0.0004], ["Ga", 0.1658, 0.8341, 0.0], ["Ga", 0.0013, 0.0014, 0.0018], ["Ga", 0.169, 0.3354, 0.0023], ["Ga", 0.3356, 0.6651, 0.0009], ["Ga", 0.3375, 0.1691, 0.0017], ["Ga", 0.5031, 0.5008, 0.9989], ["Ga", 0.6698, 0.8363, 0.9997], ["Ga", 0.497, 0.9924, 0.0026], ["Ga", 0.672, 0.3368, 0.9983], ["Ga", 0.8353, 0.6696, 0.9993], ["Ga", 0.842, 0.1712, 0.996], ["N", 0.1697, 0.6695, 0.0132], ["N", 0.3322, 0.9995, 0.0151], ["N", 0.1701, 0.1677, 0.0146], ["N", 0.3369, 0.4999, 0.0147], ["N", 0.5005, 0.8297, 0.0159], ["N", 0.505, 0.3355, 0.0137], ["N", 0.668, 0.6677, 0.0134], ["N", 0.8363, 0.0052, 0.0137], ["N", 0.6699, 0.1657, 0.0111], ["N", 0.831, 0.5024, 0.0145], ["N", 0.0013, 0.8343, 0.0144], ["N", 0.0015, 0.3355, 0.0143], ["Ga", 0.1672, 0.6672, 0.0566], ["Ga", 0.3326, 0.9995, 0.0575], ["Ga", 0.1672, 0.1667, 0.0574], ["Ga", 0.3345, 0.5003, 0.0572], ["Ga", 0.5002, 0.8323, 0.0577], ["Ga", 0.5015, 0.3345, 0.0566], ["Ga", 0.6668, 0.6667, 0.0563], ["Ga", 0.8331, 0.0012, 0.0565], ["Ga", 0.6684, 0.1673, 0.0558], ["Ga", 0.8324, 0.5005, 0.0568], ["Ga", 0.9998, 0.8329, 0.0571], ["Ga", 0.9994, 0.3332, 0.0568], ["N", 0.0, 0.5, 0.071], ["N", 0.1667, 0.8333, 0.071], ["N", 0.0, 0.0, 0.071], ["N", 0.1667, 0.3333, 0.071], ["N", 0.3333, 0.6667, 0.071], ["N", 0.3333, 0.1667, 0.071], ["N", 0.5, 0.5, 0.071], ["N", 0.6667, 0.8333, 0.071], ["N", 0.5, 0.0, 0.071], ["N", 0.6667, 0.3333, 0.071], ["N", 0.8333, 0.6667, 0.071], ["N", 0.8333, 0.1667, 0.071], ["Ga", 0.0, 0.5, 0.114], ["Ga", 0.1667, 0.8333, 0.114], ["Ga", 0.0, 0.0, 0.114], ["Ga", 0.1667, 0.3333, 0.114], ["Ga", 0.3333, 0.6667, 0.114], ["Ga", 0.3333, 0.1667, 0.114], ["Ga", 0.5, 0.5, 0.114], ["Ga", 0.6667, 0.8333, 0.114], ["Ga", 0.5, 0.0, 0.114], ["Ga", 0.6667, 0.3333, 0.114], ["Ga", 0.8333, 0.6667, 0.114], ["Ga", 0.8333, 0.1667, 0.114], ["N", 0.1667, 0.6667, 0.128], ["N", 0.3333, 1.0, 0.128], ["N", 0.1667, 0.1667, 0.128], ["N", 0.3333, 0.5, 0.128], ["N", 0.5, 0.8333, 0.128], ["N", 0.5, 0.3333, 0.128], ["N", 0.6667, 0.6667, 0.128], ["N", 0.8333, 1.0, 0.128], ["N", 0.6667, 0.1667, 0.128], ["N", 0.8333, 0.5, 0.128], ["N", 0.0, 0.8333, 0.128], ["N", 1.0, 0.3333, 0.128], ["Ga", 0.1667, 0.6667, 0.171], ["Ga", 0.3333, 1.0, 0.171], ["Ga", 0.1667, 0.1667, 0.171], ["Ga", 0.3333, 0.5, 0.171], ["Ga", 0.5, 0.8333, 0.171], ["Ga", 0.5, 0.3333, 0.171], ["Ga", 0.6667, 0.6667, 0.171], ["Ga", 0.8333, 1.0, 0.171], ["Ga", 0.6667, 0.1667, 0.171], ["Ga", 0.8333, 0.5, 0.171], ["Ga", 0.0, 0.8333, 0.171], ["Ga", 1.0, 0.3333, 0.171], ["N", 0.0, 0.5, 0.185], ["N", 0.1667, 0.8333, 0.185], ["N", 0.0, 0.0, 0.185], ["N", 0.1667, 0.3333, 0.185], ["N", 0.3333, 0.6667, 0.185], ["N", 0.3333, 0.1667, 0.185], ["N", 0.5, 0.5, 0.185], ["N", 0.6667, 0.8333, 0.185], ["N", 0.5, 0.0, 0.185], ["N", 0.6667, 0.3333, 0.185], ["N", 0.8333, 0.6667, 0.185], ["N", 0.8333, 0.1667, 0.185], ["Ga", 0.0, 0.5, 0.228], ["Ga", 0.1667, 0.8333, 0.228], ["Ga", 0.0, 0.0, 0.228], ["Ga", 0.1667, 0.3333, 0.228], ["Ga", 0.3333, 0.6667, 0.228], ["Ga", 0.3333, 0.1667, 0.228], ["Ga", 0.5, 0.5, 0.228], ["Ga", 0.6667, 0.8333, 0.228], ["Ga", 0.5, 0.0, 0.228], ["Ga", 0.6667, 0.3333, 0.228], ["Ga", 0.8333, 0.6667, 0.228], ["Ga", 0.8333, 0.1667, 0.228], ["N", 0.1667, 0.6667, 0.242], ["N", 0.3333, 1.0, 0.242], ["N", 0.1667, 0.1667, 0.242], ["N", 0.3333, 0.5, 0.242], ["N", 0.5, 0.8333, 0.242], ["N", 0.5, 0.3333, 0.242], ["N", 0.6667, 0.6667, 0.242], ["N", 0.8333, 1.0, 0.242], ["N", 0.6667, 0.1667, 0.242], ["N", 0.8333, 0.5, 0.242], ["N", 0.0, 0.8333, 0.242], ["N", 1.0, 0.3333, 0.242], ["H", 0.3333, 1.0, 0.2644], ["H", 0.1667, 0.1667, 0.2644], ["H", 0.3333, 0.5, 0.2644], ["H", 0.5, 0.8333, 0.2644], ["H", 0.6667, 0.6667, 0.2644], ["H", 0.6667, 0.1667, 0.2644], ["H", 0.8333, 0.5, 0.2644], ["H", 0.0, 0.8333, 0.2644], ["H", 1.0, 0.3333, 0.2644], ["Sc", 0.0642, 0.6985, 0.8905], ["Al", 0.1585, 0.0286, 0.6746], ["O", 0.4302, 0.9244, 0.7478], ["Sc", 0.6933, 0.1307, 0.6829], ["O", 0.6596, 0.6531, 0.7108], ["O", 0.9421, 0.63, 0.7074], ["Al", 0.5288, 0.3581, 0.7736], ["Al", 0.7262, 0.0337, 0.7799], ["O", 0.0534, 0.331, 0.8711], ["O", 0.8469, 0.7078, 0.9591], ["O", 0.6634, 0.6618, 0.776], ["O", 0.1724, 0.6221, 0.7842], ["O", 0.0674, 0.3966, 0.6782], ["Sc", 0.0296, 0.7842, 0.7428], ["Al", 0.1091, 0.2025, 0.8737], ["O", 0.9693, 0.5085, 0.9624], ["Al", 0.345, 0.4982, 0.7416], ["Sc", 0.4598, 0.4725, 0.8793], ["O", 0.9258, 0.4521, 0.8345], ["O", 0.7859, 0.315, 0.8892], ["O", 0.4515, 0.4302, 0.7491], ["Al", 0.8941, 0.3179, 0.8585], ["Al", 0.8689, 0.2325, 0.7376], ["O", 0.1788, 0.1902, 0.6967], ["O", 0.366, 0.1521, 0.9616], ["O", 0.5212, 0.1272, 0.7047], ["O", 0.5862, 0.0326, 0.8009], ["O", 0.5365, 0.1301, 0.8641], ["O", 0.5458, 0.3571, 0.9088], ["O", 0.6673, 0.8857, 0.7545], ["O", 0.1052, 0.9417, 0.7086], ["O", 0.0149, 0.0551, 0.8516], ["O", 0.5087, 0.5105, 0.6555], ["O", 0.1247, 0.8559, 0.6565], ["Al", 0.4502, 0.9691, 0.8888], ["O", 0.7919, 0.1392, 0.8461], ["Al", 0.2281, 0.5438, 0.6867], ["O", 0.395, 0.6723, 0.7463], ["O", 0.4796, 0.3482, 0.6957], ["O", 0.6722, 0.4168, 0.7431], ["Al", 0.1105, 0.5175, 0.7535], ["O", 0.5763, 0.8981, 0.7], ["Al", 0.5808, 0.473, 0.7219], ["O", 0.8561, 0.1588, 0.6564], ["Sc", 0.2059, 0.9345, 0.8448], ["O", 0.652, 0.8547, 0.9612], ["O", 0.9103, 0.8785, 0.742], ["Sc", 0.8945, 0.3826, 0.9312], ["Al", 0.3309, 0.3504, 0.6803], ["O", 0.0646, 0.5278, 0.9089], ["O", 0.2122, 0.3258, 0.6519], ["O", 0.2663, 0.0986, 0.8151], ["O", 0.0222, 0.0425, 0.6559], ["O", 0.8985, 0.2082, 0.9557], ["Al", 0.5121, 0.2449, 0.938], ["O", 0.6923, 0.1343, 0.7491], ["O", 0.5, 0.8497, 0.9102], ["Al", 0.0293, 0.2111, 0.6763], ["Al", 0.5799, 0.7833, 0.884], ["Al", 0.9952, 0.8595, 0.9433], ["O", 0.2645, 0.8917, 0.8847], ["O", 0.1709, 0.3954, 0.7542], ["Al", 0.7321, 0.7719, 0.7462], ["O", 0.4895, 0.4851, 0.9578], ["O", 0.6296, 0.6563, 0.9017], ["Al", 0.3332, 0.4823, 0.9454], ["Al", 0.0909, 0.2393, 0.7768], ["O", 0.4594, 0.0797, 0.9201], ["Al", 0.4938, 0.2178, 0.6775], ["Al", 0.5227, 0.1053, 0.7427], ["Al", 0.3738, 0.7268, 0.8423], ["O", 0.2912, 0.2924, 0.8624], ["O", 0.9834, 0.5583, 0.6574], ["Al", 0.6557, 0.6607, 0.6707], ["O", 0.3051, 0.4786, 0.9077], ["Al", 0.9758, 0.7064, 0.6725], ["O", 0.6422, 0.2748, 0.6558], ["Al", 0.6339, 0.4899, 0.8223], ["Al", 0.3292, 0.9852, 0.9471], ["Al", 0.1762, 0.4968, 0.8864], ["Al", 0.8438, 0.0073, 0.8433], ["Al", 0.0444, 0.0543, 0.7259], ["O", 0.6331, 0.7931, 0.6536], ["O", 0.4346, 0.1748, 0.7641], ["O", 0.698, 0.665, 0.8332], ["O", 0.9091, 0.1618, 0.7716], ["Sc", 0.6974, 0.5627, 0.9297], ["O", 0.1556, 0.8679, 0.9581], ["O", 0.1618, 0.2889, 0.8104], ["O", 0.0856, 0.1664, 0.9103], ["O", 0.2093, 0.6273, 0.8607], ["Sc", 0.3487, 0.8084, 0.784], ["O", 0.9434, 0.1415, 0.7138], ["Al", 0.5033, 0.8305, 0.6668], ["O", 0.5108, 0.8947, 0.8587], ["O", 0.6003, 0.4186, 0.8571], ["Sc", 0.8303, 0.7432, 0.8734], ["O", 0.4581, 0.3892, 0.8075], ["O", 0.0174, 0.7551, 0.85], ["O", 0.8305, 0.307, 0.7047], ["O", 0.3348, 0.6786, 0.6596], ["O", 0.4268, 0.9192, 0.9649], ["O", 0.9397, 0.638, 0.7767], ["O", 0.1847, 0.3325, 0.9614], ["O", 0.1393, 0.5781, 0.7161], ["Al", 0.5147, 0.8395, 0.7345], ["Sc", 0.0467, 0.6293, 0.8163], ["Al", 0.9663, 0.4758, 0.6943], ["O", 0.358, 0.6459, 0.96], ["Al", 0.6068, 0.0562, 0.838], ["O", 0.453, 0.6385, 0.8629], ["O", 0.1915, 0.8917, 0.77], ["O", 0.3324, 0.144, 0.6571], ["O", 0.818, 0.6865, 0.6562], ["O", 0.6877, 0.4088, 0.7964], ["Al", 0.6348, 0.7447, 0.8062], ["Al", 0.0378, 0.1757, 0.9445], ["Al", 0.493, 0.817, 0.9477], ["O", 0.7597, 0.9301, 0.8096], ["O", 0.1449, 0.1264, 0.7597], ["O", 0.7534, 0.8819, 0.8713], ["O", 0.0078, 0.0127, 0.9608], ["O", 0.999, 0.8409, 0.9059], ["O", 0.6723, 0.3414, 0.9568], ["O", 0.9275, 0.4045, 0.7558], ["Al", 0.255, 0.0673, 0.7763], ["O", 0.5289, 0.987, 0.6523], ["O", 0.8344, 0.586, 0.8995], ["Al", 0.2948, 0.2699, 0.8238], ["Al", 0.6267, 0.3067, 0.879], ["Al", 0.8142, 0.4674, 0.7676], ["O", 0.4637, 0.7322, 0.8089], ["O", 0.3368, 0.488, 0.7023], ["O", 0.2796, 0.8254, 0.8245]]}, "definitions": "The barrier for holes is the channel's valence edge less the insulator's, and that for electrons is the insulator's conduction edge less the channel's. By our own rule, the glass's valence edge passes over one filled level for every 20 anions, which in oxides usually puts it 0.2 to 0.7 eV under the highest, and with nitrogen can put it further. Its conduction edge passes over up to as many empty levels that are spread over fewer than ten atoms.", "run_times": ["r²SCAN and HSE06 on the channel's crystal (4 atoms): 11 s on 16 vCPUs (Intel Xeon).", "melt, quench and vibrations of the glass with PET-MAD, 6 runs (125 atoms): 2,991 to 3,122 s each on 4 vCPUs (AMD EPYC).", "r²SCAN relaxation of the glass in the DFT code, 6 runs (125 atoms): 108 to 453 s each on 16 vCPUs (AMD EPYC, Intel Xeon).", "levels of the glass in the DFT code, once with HSE06 and twice with dielectric-dependent PBE0, 6 runs (125 atoms): 178 to 411 s each on 16 vCPUs (AMD EPYC, Intel Xeon).", "melt and quench of the insulator on the channel with PET-MAD, 10 runs (302 atoms): 1,037 to 1,952 s each on 16 vCPUs (AMD EPYC, Intel Xeon).", "r²SCAN relaxation of the stack in the DFT code, 10 runs (392 atoms): 285 to 1,495 s each on 16 vCPUs (AMD EPYC, Intel Xeon)."]}